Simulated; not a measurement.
{"step": "Si• + HF → Si–F + H", "site": "a dangling bond on Si, backed by three Si (a model of the Pb1 centre)", "place": "1.1 Å into the Si from interface 2, Si(001) under SiO₂", "stack": "SiO₂ on Si(001) (model 2)", "series": ["a molecule that passivates one dangling bond and frees an H atom (at H139, a dangling bond on Si, backed by three Si (a model of the Pb1 centre)) in a stack of SiO₂ on Si(001) (model 2), by the molecule", "the step X• + HF → X–F + H (X is the site's own atom), at the dangling bonds in a stack of SiO₂ on Si(001) (model 2)"], "model": "The clean cell has 257 atoms and is 12.2 × 12.2 Å in the plane. It repeats 18 Å of Si and 12 Å of amorphous SiO₂, with no vacuum. In the plane the Si has r²SCAN's lattice constant (a = 5.444 Å). The film is one small, fully bonded network of about 2.2 g/cm³, which stands in for the glass. The channel's atoms with one, two and three bonds to O number 5, 4 and 3 at interface 1, and 3, 4 and 5 at interface 2. The cell is one of 48 networks that were annealed by switching bonds under a model of springs, with six H atoms on chosen sorts of site. The learned potential PET-MAD relaxed the lowest, and r²SCAN chose among eight for a low energy, a clean gap, a small field in the channel and a usual density. The cell was aged until 47 anneals and pushes with PET-MAD proposed nothing that r²SCAN put 0.01 eV lower. r²SCAN then relaxed its atoms and its period. A real interface has many local structures, and this is only one.", "method": "Plane-wave PAW DFT in our DFT code, with waves that fade out about a cutoff of 510 eV and end at 561, the one k-point (¼, ¼, ¼) and 0.01 eV of Gaussian smearing. A model of springs sketched routes for this step, with its possible partners and the sides from which they meet. A learned potential followed those, and proposed 3 routes. The meta-GGA r²SCAN took a single point at each one's top, and relaxed the ends of each, with all atoms free in a fixed lattice. It ran a climbing-image nudged elastic band of five inner images on 3 of them, and the one with about the lowest top is given, with a preference for the named bonds and for low ends. The screened hybrid HSE06 then relaxed that route's ends and band again. The values in the double range-separated hybrid HISS and the long-range corrected hybrid LC-ωPBE are single points on HSE06's structures. The values in r²SCAN+rVV10 and the GGA RPBE are single points on r²SCAN's structures. The periodic images of each stage's fitted dipole are removed by this study's own model of layered dielectrics. Every functional's start, top and end were solved with a search for lower electronic states. This is one step at one site of one model, and another mechanism can be lower. The energies have no vibrations, tunnelling or temperature.", "known_errors": "Against 10 measured activation energies of H₂'s reaction with dangling bonds and of the H's loss, with zero-point terms, HSE06 was 0.35 eV off on average (16% of their size). That missed our marks, but beat predicting no change between like cases. The others' mean misses were: HISS 0.36 eV (17%), r²SCAN 0.39 eV (18%). At the Si and Ge of a channel, its barriers counted from H₂ in the gas were on average 0.33 eV too low (21%), and its energies to free an H atom 0.48 eV too high (18%). Some of the measured barriers count from H₂ dissolved in the oxide, which could move that first error by 0.1 eV (6%) either way. Those are all in Si, SiGe, SiC or SiO₂, and no other material's, passivant's or step's energy was checked. In 162 cases drawn at random, a wider search from another seed found a top over 0.1 eV lower in r²SCAN for 11, by up to 1.05 eV (65% of its barrier). In 124 cases, VASP's r²SCAN barrier on the same structures differed by 0.01 eV on average (0.9%). A site alone was relaxed once from the clean stack's structure, with no search for lower forms. ", "notes": ["In HSE06 and r²SCAN the H that is given off ends bonded to Si169, and not as a free atom.", "In HSE06 and r²SCAN the program warned that an end may lie above its minimum, which would make the barrier from it too low.", "In r²SCAN another route's end, with the products placed otherwise, lies 0.38 eV under this one's, so the barrier from there is that much higher."], "conventions": "The reaction energy is the end's less the start's. Each is this route's own local minimum, with the reactants or the products side by side, and their lowest form can lie well under it. Atoms keep their numbers in the clean stack, but for added ones and the site's own H, which follow those, and z runs across the layers. Each near atom is given in one periodic image, so a bond may cross the cell's edge. An IAO charge is an atom's charge in our DFT code's intrinsic atomic orbitals.", "bonds_in_HSE06": {"broken": ["F258–H259"], "formed": ["Si10–F258", "Si169–H259"]}, "barrier_eV": {"HSE06": 1.32, "HISS": 1.48, "LC-ωPBE": 1.53, "r²SCAN": 1.28, "r²SCAN+rVV10": 1.29, "RPBE": 1.13}, "reverse_barrier_eV": {"HSE06": 1.42, "HISS": 1.59, "LC-ωPBE": 1.62, "r²SCAN": 1.47, "r²SCAN+rVV10": 1.46, "RPBE": 1.28}, "reaction_energy_eV": {"HSE06": -0.1, "HISS": -0.11, "LC-ωPBE": -0.09, "r²SCAN": -0.19, "r²SCAN+rVV10": -0.17, "RPBE": -0.15}, "eV over the neutral dangling bond alone and HF in the gas": {"start": {"HSE06": 0.05, "HISS": 0.02, "LC-ωPBE": 0.05, "r²SCAN": -0.16, "r²SCAN+rVV10": -0.32, "RPBE": 0.37}, "top": {"HSE06": 1.37, "HISS": 1.5, "LC-ωPBE": 1.58, "r²SCAN": 1.13, "r²SCAN+rVV10": 0.97, "RPBE": 1.5}, "end": {"HSE06": -0.05, "HISS": -0.09, "LC-ωPBE": -0.04, "r²SCAN": -0.35, "r²SCAN+rVV10": -0.48, "RPBE": 0.22}}, "eV over the neutral passivated site alone and a free H atom": {"start": {"HSE06": -0.5, "HISS": -0.42, "LC-ωPBE": -0.36, "r²SCAN": -0.59, "r²SCAN+rVV10": -0.67, "RPBE": -0.45}, "top": {"HSE06": 0.81, "HISS": 1.06, "LC-ωPBE": 1.17, "r²SCAN": 0.69, "r²SCAN+rVV10": 0.62, "RPBE": 0.68}, "end": {"HSE06": -0.61, "HISS": -0.53, "LC-ωPBE": -0.44, "r²SCAN": -0.79, "r²SCAN+rVV10": -0.84, "RPBE": -0.6}}, "reaction_energy_between_the_separated_parts_eV": {"HSE06": 0.56, "HISS": 0.44, "LC-ωPBE": 0.41, "r²SCAN": 0.44, "r²SCAN+rVV10": 0.35, "RPBE": 0.82}, "agreement_of_the_functionals": {"spread_of_the_barrier": "0.40 eV, or 30% of HSE06's barrier", "all_give_the_reaction_energy_one_sign": true}, "paths": {"HSE06": {"distance_along_it_angstrom": [0.0, 1.07, 1.98, 2.72, 4.14, 5.08, 6.72], "uncorrected_energy_eV": [0.0, 0.07, 0.21, 0.28, 1.32, 0.24, -0.1], "lengths_angstrom": {"Si10–F258": [3.01, 3.0, 3.15, 3.02, 1.87, 1.61, 1.61], "Si169–H259": [3.34, 3.83, 3.44, 3.04, 2.7, 2.23, 1.55], "F258–H259": [0.94, 0.93, 0.94, 0.94, 1.11, 2.15, 2.57]}}, "r²SCAN": {"distance_along_it_angstrom": [0.0, 1.0, 2.15, 3.31, 4.35, 5.43, 6.58], "uncorrected_energy_eV": [0.0, -0.03, 0.2, 0.44, 1.28, 0.04, -0.19], "lengths_angstrom": {"Si10–F258": [3.02, 2.96, 3.15, 2.86, 1.91, 1.62, 1.62], "Si169–H259": [3.36, 3.96, 3.51, 2.82, 2.68, 1.69, 1.55], "F258–H259": [0.95, 0.94, 0.94, 0.95, 1.11, 2.25, 2.5]}}}, "hydrogen's_vibrations_in_r²SCAN": {"moving_atoms_with_all_others_held": ["H259"], "harmonic_modes_per_cm": {"start": [542, 711, 3426], "top": ["751i", 518, 1108], "end": [505, 639, 1778]}, "zero_point_energy_to_add_eV": {"barrier": {"H": -0.189, "D": -0.134}, "reverse_barrier": {"H": -0.08, "D": -0.057}, "reaction_energy": {"H": -0.109, "D": -0.077}}}, "rates": {"about": "Estimates as (kT/h) exp(−barrier/kT), with any zero-point term above, and with no entropy or tunnelling. They are for atoms that already lie as at that end, so the supply of a reactant isn't in them. A barrier under 0.15 eV has none, nor has a path with no top between its ends, or an end that is held or that lies over a dip. The isotope ratio is from the harmonic partition functions of the modes above. An error of 0.1 eV is a factor of 18 at 125 °C, and of 6 at 400 °C.", "forward at 125 °C": {"log10_per_second": {"HSE06": -1.4, "HISS": -3.4, "LC-ωPBE": -4.1, "r²SCAN": -0.9, "r²SCAN+rVV10": -1.0, "RPBE": 1.0}, "spread_in_decades": 5.1, "rate_over_that_with_D_for_every_moving_H": 5.3}, "forward at 400 °C": {"log10_per_second": {"HSE06": 4.7, "HISS": 3.5, "LC-ωPBE": 3.1, "r²SCAN": 5.0, "r²SCAN+rVV10": 4.9, "RPBE": 6.1}, "spread_in_decades": 3.0, "rate_over_that_with_D_for_every_moving_H": 2.8}, "reverse at 125 °C": {"log10_per_second": {"HSE06": -4.0, "HISS": -6.2, "LC-ωPBE": -6.6, "r²SCAN": -4.7, "r²SCAN+rVV10": -4.5, "RPBE": -2.3}, "spread_in_decades": 4.3, "rate_over_that_with_D_for_every_moving_H": 2.2}, "reverse at 400 °C": {"log10_per_second": {"HSE06": 3.1, "HISS": 1.8, "LC-ωPBE": 1.6, "r²SCAN": 2.7, "r²SCAN+rVV10": 2.8, "RPBE": 4.2}, "spread_in_decades": 2.6, "rate_over_that_with_D_for_every_moving_H": 1.7}}, "electrons_in_HSE06": {"gap of Si, eV": 1.13, "start": {"iao_charges": {"F258": -0.5, "H259": 0.46, "Si10": -0.07}, "hirshfeld_spins": {"Si10": 0.57}, "localised orbitals over the valence edge of Si": [{"eV": -0.01, "spin": "up", "filling": 1.0, "largest_shares": {"Si10": 0.37, "Si29": 0.06}}]}, "top": {"iao_charges": {"F258": -0.43, "H259": 0.31, "Si10": 0.22}, "hirshfeld_spins": {"Si10": 0.24, "Si20": 0.08, "H259": 0.07, "Si169": 0.05}, "localised orbitals over the valence edge of Si": [{"eV": 0.75, "spin": "up", "filling": 1.0, "largest_shares": {"Si10": 0.22, "H259": 0.1, "Si20": 0.06, "Si169": 0.05}}]}, "end": {"iao_charges": {"F258": -0.53, "H259": -0.06, "Si10": 0.54}, "hirshfeld_spins": {"Si8": 0.18, "Si19": 0.13, "H259": 0.12, "Si169": 0.11}, "localised orbitals over the valence edge of Si": [{"eV": 0.24, "spin": "up", "filling": 1.0, "largest_shares": {"Si8": 0.14, "Si19": 0.14, "H259": 0.12, "Si169": 0.09}}]}}, "ends_in_HSE06": {"start": [{"atom": "F258", "bonds_angstrom": {"H259": 0.941}}, {"atom": "H259", "bonds_angstrom": {"F258": 0.941}}, {"atom": "Si10", "bonds_angstrom": {"Si11": 2.323, "Si20": 2.345, "Si6": 2.385}, "bond_angles_degrees": [105.7, 111.2, 117.2]}], "end": [{"atom": "F258", "bonds_angstrom": {"Si10": 1.615}}, {"atom": "H259", "bonds_angstrom": {"Si169": 1.545}}, {"atom": "Si10", "bonds_angstrom": {"F258": 1.615, "Si20": 2.338, "Si11": 2.341, "Si6": 2.442}, "bond_angles_degrees": [98.8, 106.1, 107.5, 111.6, 115.0, 117.3]}]}, "near_atoms_in_HSE06_angstrom": {"start": {"H259": [1.7, 0.85, -0.68], "F258": [1.05, 0.27, -1.03], "Si20": [-0.99, 0.37, 1.5], "Si10": [-0.94, -1.6, 0.22], "Si169": [-1.09, 2.38, 0.35], "O178": [-2.09, 0.61, -2.08], "O181": [2.22, 2.15, 0.26], "O212": [3.19, -0.12, 1.02], "Si12": [2.71, 1.33, 1.62], "O217": [-0.08, -0.67, -3.35], "Si125": [-0.97, 0.7, -3.26], "Si159": [-2.7, 1.9, -1.24], "Si8": [1.1, 3.34, -0.07], "O232": [-0.13, 2.06, -3.02], "Si11": [0.03, -3.21, 1.57], "O185": [0.97, -2.84, -2.03], "Si174": [1.15, -1.74, -3.23], "Si6": [-3.02, -2.36, -0.67], "O193": [2.53, -0.93, -2.97], "O199": [1.37, 3.68, -1.65], "O137": [-4.22, -1.35, -0.24], "Si124": [0.97, 3.22, -3.16], "O138": [-3.51, -3.74, 0.02]}, "top, those over 0.1 Å from the start": {"H259": [0.0, 0.0, 0.0], "F258": [0.18, -0.84, -0.71], "Si20": [-0.95, 0.47, 1.6], "Si10": [-1.05, -1.66, 0.43]}, "end, those over 0.1 Å from the start": {"H259": [-0.03, 1.67, -0.65], "F258": [0.26, -0.89, -0.78], "Si20": [-1.05, 0.37, 1.66], "Si10": [-0.83, -1.48, 0.25], "Si169": [-1.09, 2.24, 0.31], "O185": [0.94, -2.95, -2.15], "Si6": [-2.93, -2.31, -0.7], "O138": [-3.34, -3.7, 0.02]}}, "other_routes_in_r²SCAN": ["Its top lies 0.00 eV over the given one's.", "Its top lies 0.16 eV over the given one's."], "run_times": ["r²SCAN relaxation in our DFT code (257 atoms): 65 s on 16 vCPUs (AMD EPYC).", "r²SCAN single point with a search for lower states in our DFT code, 6 runs (256 to 258 atoms): 113 to 272 s each on 16 vCPUs (AMD EPYC, Intel Xeon).", "sketches of the reaction's routes from a model of springs: 4 s on 2 vCPUs (Intel Xeon).", "searches for saddles and their ends with a learned potential, and not DFT (258 atoms): 23 s on one shared H100.", "r²SCAN single point in our DFT code, 3 runs (258 atoms): 137 to 144 s each on 16 vCPUs (AMD EPYC 9755, Intel Xeon).", "r²SCAN relaxation of a reaction's end in our DFT code, 8 runs (256 to 258 atoms): 73 to 387 s each on 16 vCPUs (AMD EPYC, AMD EPYC 9755, Intel Xeon).", "r²SCAN elastic band in our DFT code, 3 runs (258 atoms): 2,653 to 4,711 s each on 32 vCPUs (AMD EPYC 9755, Intel Xeon).", "HSE06 relaxation in our DFT code (257 atoms): 22 s on one H200.", "HSE06 single point with a search for lower states in our DFT code, 2 runs (256 to 257 atoms): 32 to 37 s each on one H200.", "HSE06 relaxation of a reaction's end in our DFT code, 2 runs (258 atoms): 487 to 723 s each on 16 vCPUs (AMD EPYC).", "HSE06 elastic band in our DFT code (258 atoms): 10,749 s on 32 vCPUs (Intel Xeon).", "HSE06 single point with a search for lower states in our DFT code, 4 runs (257 to 258 atoms): 36 to 41 s each on one H100.", "HSE06 relaxation of a reaction's end in our DFT code (256 atoms): 26 s on one H200.", "HSE06 relaxation of a reaction's end in our DFT code (257 atoms): 17 s on one H100.", "HISS single point with a search for lower states in our DFT code, 4 runs (257 to 258 atoms): 50 to 55 s each on one H100.", "HISS single point with a search for lower states in our DFT code, 2 runs (256 to 257 atoms): 46 to 53 s each on one H200.", "RPBE single point with a search for lower states in our DFT code, 6 runs (256 to 258 atoms): 91 to 326 s each on 16 vCPUs (AMD EPYC, Intel Xeon).", "r²SCAN+rVV10 single point with a search for lower states in our DFT code, 6 runs (256 to 258 atoms): 157 to 385 s each on 16 vCPUs (AMD EPYC, Intel Xeon).", "LC-ωPBE single point with a search for lower states in our DFT code, 4 runs (257 to 258 atoms): 86 to 125 s each on one H100.", "LC-ωPBE single point with a search for lower states in our DFT code, 2 runs (256 to 257 atoms): 88 to 101 s each on one H200.", "r²SCAN displacements of hydrogen in our DFT code, 3 runs (258 atoms): 355 to 420 s each on 16 vCPUs (AMD EPYC)."]}